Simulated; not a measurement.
{"formula": "Cs2TiTe3", "space_group": "Cmcm", "property": "relaxed structure and formation energy", "method": {"name": "r²SCAN+rVV10", "program": "dft"}, "notes": ["A learned potential took the relaxation's first steps, and DFT finished it. No distortion of lower symmetry was looked for, except any that an order of spins or orbitals brings, so the crystal may be unstable against one.", "The values with spin–orbit coupling rest on a further run, with no atom moved. All the others leave it out.", "The hull is built from a list of measured and predicted phases of these elements, in the same method. Most of those were relaxed by a learned potential and then loosely by DFT, which in a few left the potential's cell as it was.", "In our tests the cohesive energies of 22 transition metals missed by 0.4 eV per atom on average, and a compound carries its elements' errors in proportion.", "A label such as Te1 counts that element's sites, in the structure's order.", "The formation energy is relative to bcc Cs, ω-Ti (lower in r²SCAN+rVV10 than its usual form) and trigonal Te.", "Without spin–orbit coupling, a narrow gap in r²SCAN+rVV10 of a compound of Sb, Te, Hg or Tl can be too wide as well as too narrow."], "caution": "Some of these results are doubtful; see the notes after them.", "structure": {"cell": {"a": 13.427, "b": 10.114, "c": 7.357}, "sites": [["Cs", "8g", 0.1499, 0.1688, 0.25], ["Ti", "4c", 0, 0.5809, 0.25], ["Te", "4c", 0, 0.8362, 0.25], ["Te", "8e", 0.3615, 0, 0]], "relaxed_in": "r²SCAN+rVV10", "before_relaxation": {"source": "a calculated one, made by putting other elements into a structure from the Materials Project or the Crystallography Open Database and relaxing it with the learned potential PET-OMat", "space_group": "Cmcm", "cell": {"a": 14.089, "b": 10.237, "c": 7.328}, "sites": [["Cs", "8g", 0.1508, 0.1627, 0.25], ["Ti", "4c", 0, 0.5803, 0.25], ["Te", "4c", 0, 0.8345, 0.25], ["Te", "8e", 0.3652, 0, 0]]}}, "values": {"formation_energy_eV_per_atom": -1.151, "energy_above_hull_meV_per_atom": 0, "cohesive_energy_eV_per_atom": 3.48, "band_gap_eV": 0.67, "gap_is_direct": true, "least_direct_gap_eV": 0.67, "density_g_per_cm3": 4.63, "volume_Å3_per_atom": 41.63, "magnetic_order": "none", "formation_energy_with_spin_orbit_eV_per_atom": -1.147, "band_gap_with_spin_orbit_eV": 0.62, "least_direct_gap_with_spin_orbit_eV": 0.62, "dimensions_of_bonding": 3, "is_polar": false, "nearest_neighbours_Å": {"Ti–Te": 2.58, "Cs–Te": 3.79}, "neighbours": {"Cs": "7 Te at 3.79 to 4.19 Å and 1 Cs at 4.03 Å [1 more Te at 5.00 Å]", "Ti": "5 Te (1 at 2.58 and 4 at 2.74 Å) [TiTe₅ square pyramid]", "Te1": "1 Ti at 2.58 Å and 6 Cs (2 at 3.92 and 4 at 4.19 Å)", "Te2": "2 Ti at 2.74 Å (95° apart) and 4 Cs (2 at 3.79 and 2 at 3.82 Å)"}, "lowest_mixture_of_other_formulas": [{"formula": "Cs4TiTe4", "space_group": "P4_2/nmc", "share_of_atoms": 0.75, "formation_energy_eV_per_atom": -1.223, "structure_is_from": "our own calculations"}, {"formula": "TiTe2", "space_group": "P-3m1", "share_of_atoms": 0.25, "formation_energy_eV_per_atom": -0.83, "structure_is_from": "the Materials Project"}], "energy_above_that_mixture_meV_per_atom": -26}, "notes_on_the_results": {"notes": ["With a gap as narrow as this crystal's, r²SCAN+rVV10 can put the wrong valley lowest, as it does in Ge.", "Through its 5 Te, Ti shares edges with 2 Ti. That count leaves out Cs.", "Another structure of this formula, one from OQMD in space group C2/m, lies 23 meV per atom above the crystal.", "The relaxed crystal is itself among the listed phases, one built by analogy with a form of Cs₂TiS₃.", "No moments survive from a start with parallel spins.", "The band gap is direct, at the zone-boundary point k = (1, 0, 0). Here k is in the reciprocal axes of the conventional cell."], "on_the_method": {"known_error": "On compounds with a large volume per atom in our tests, it missed measured formation enthalpies by 0.06 eV per atom and volumes by 1.7% on average. Its competing phases and elements may have used any of our builds. Put on one zero, their energies agreed within 0.13 meV per atom in nine of ten, but about one magnetic run in fifty ended in another state."}}, "run_times": {"relaxation_and_ground_state": ["The learned potential PET-MAD, first guess at the structure, which DFT may not use (12 atoms): 21 s on 4 vCPUs (AMD EPYC).", "r²SCAN+rVV10 single point, 2 runs (12 atoms): 9 s (24 k-points) and 16 s (3×3×3 k-mesh, spin-polarised) on 4 vCPUs (AMD EPYC).", "r²SCAN+rVV10 single point (12 atoms, 128 k-points): 12 s on 16 vCPUs (AMD EPYC).", "r²SCAN+rVV10 relaxation, 2 runs (12 atoms): 10 s (36 k-points, 7 steps) and 10 s (105 k-points, 2 steps) on 16 vCPUs (AMD EPYC).", "r²SCAN+rVV10 single point with band energies (12 atoms, 54 k-points, bands at 72 k-points): 15 s on 16 vCPUs (AMD EPYC).", "r²SCAN+rVV10 single point with band energies (12 atoms, 54 k-points, bands at 8 k-points): 18 s on 4 vCPUs (AMD EPYC).", "r²SCAN+rVV10+SOC single point with band energies (12 atoms, 24 k-points, bands at 10 k-points): 15 s on 16 vCPUs (AMD EPYC).", "Together these used 21 vCPU-minutes."]}}